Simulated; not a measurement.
{"formula": "Mg2MnRh5B2", "space_group": "P4/mbm", "property": "relaxed structure and formation energy", "method": {"name": "r²SCAN", "program": "dft", "known_error": "On magnetic metals in our tests, it missed measured formation enthalpies by 0.08 eV per atom and volumes by 2% on average. Its competing phases and elements may have used one too. Put on one zero, their energies agreed within 0.13 meV per atom in nine of ten, but about one magnetic run in fifty ended in another state."}, "notes": ["A learned potential took the relaxation's first steps, and DFT finished it. No distortion of lower symmetry was looked for, except any that an order of spins or orbitals brings, so the crystal may be unstable against one.", "The hull is built from a list of measured and predicted phases of these elements, in the same method. Most of those were relaxed by a learned potential and then loosely by DFT, which in a few left the potential's cell as it was.", "In our tests the cohesive energies of 22 transition metals missed by 0.4 eV per atom on average, and a compound carries its elements' errors in proportion.", "The states at the Fermi level are averaged over about 0.1 eV.", "A label such as Rh1 counts that element's sites, in the structure's order.", "Our list of phases has no other structure of this formula, so none was compared.", "r²SCAN can give a metal moments that are too large, or that the real one lacks, and can choose the wrong order."], "values": {"formation_energy_eV_per_atom": -0.59, "energy_above_hull_meV_per_atom": 0, "cohesive_energy_eV_per_atom": 5.21, "band_gap_eV": 0.0, "states_at_fermi_level_per_eV_per_atom": 0.35, "unenhanced_sommerfeld_coefficient_mJ_per_K2_per_mol_of_atoms": 0.82, "density_g_per_cm3": 8.28, "volume_Å3_per_atom": 12.82, "magnetic_order": "antiferromagnetic", "kind_of_order_is_decided_in_this_method": true, "net_moment_μB_per_formula_unit": 0.0, "dimensions_of_bonding": 3, "is_polar": false, "nearest_neighbours_Å": {"Rh–B": 2.13, "Mn–Rh": 2.6, "Mg–B": 2.62}, "neighbours": {"Mg": "3 B (1 at 2.62 and 2 at 2.88 Å), 10 Rh (2 at 2.76, 4 at 2.81 and 4 at 2.91 Å) and 2 Mg at 2.91 Å", "Mn": "8 Rh at 2.60 Å and 2 Mn at 2.91 Å", "Rh1": "4 B at 2.21 Å, 6 Rh (4 at 2.73 and 2 at 2.91 Å) and 4 Mg at 2.76 Å", "Rh2": "2 B at 2.13 Å (86° apart), 2 Mn at 2.60 Å, 6 Rh at 2.73 to 3.05 Å and 4 Mg (2 at 2.81 and 2 at 2.91 Å)", "B": "6 Rh (4 at 2.13 and 2 at 2.21 Å) and 3 Mg (1 at 2.62 and 2 at 2.88 Å)"}, "shortest_distances_of_other_pairs_Å": {"Mg–Mn": 3.46}, "lowest_mixture_of_other_formulas": [{"formula": "Mg3Rh5B2", "space_group": "P4/mbm", "share_of_atoms": 0.667, "formation_energy_eV_per_atom": -0.598, "structure_is_from": "the Materials Project"}, {"formula": "Mn3Rh5B2", "space_group": "P4/mbm", "share_of_atoms": 0.333, "formation_energy_eV_per_atom": -0.489, "structure_is_by_analogy": true}], "energy_above_that_mixture_meV_per_atom": -29}, "structure": {"cell": {"a": 9.391, "c": 2.908}, "sites": [["Mg", "4g", 0.177, 0.677, 0], ["Mn", "2a", 0, 0, 0], ["Rh", "2c", 0, 0.5, 0.5], ["Rh", "8j", 0.0706, 0.2182, 0.5], ["B", "4g", 0.3746, 0.8746, 0]], "relaxed_in": "r²SCAN", "before_relaxation": {"source": "a calculated one from the Materials Cloud three-dimensional crystals database, as copied in the data set Massive Atomic Diversity", "space_group": "P4/mbm", "cell": {"a": 9.316, "c": 2.887}, "sites": [["Mg", "4g", 0.1767, 0.6767, 0], ["Mn", "2a", 0, 0, 0], ["Rh", "2c", 0, 0.5, 0.5], ["Rh", "8j", 0.0703, 0.2164, 0.5], ["B", "4g", 0.3745, 0.8745, 0]]}}, "notes_on_the_results": {"notes": ["The formation energy is relative to hcp Mg, antiferromagnetic δ-Mn (lower in r²SCAN than its usual form), fcc Rh and α-rhombohedral B.", "The relaxed crystal is itself among the listed phases, one built by analogy with a form of Mg₂MnIr₅B₂."]}, "run_times": {"relaxation_and_ground_state": ["r²SCAN single point (20 atoms, 32 k-points, spin-polarised): 18 s on 4 vCPUs (AMD EPYC).", "r²SCAN single point, 15 runs (spin-polarised): from 10 s (20 atoms, 162 k-points, light settings) to 2.1 min (80 atoms, 96 k-points) on 16 vCPUs (AMD EPYC), summing to 10 min.", "r²SCAN relaxation, 6 runs (spin-polarised): from 20 s (20 atoms, 144 k-points, 6 steps) to 3.1 min (80 atoms, 96 k-points, 4 steps) on 16 vCPUs (AMD EPYC), summing to 7.5 min.", "r²SCAN single point with band energies (80 atoms, 96 k-points, bands at 46 k-points, spin-polarised): 4.2 min on 16 vCPUs (AMD EPYC).", "Together these used 5.9 vCPU-hours."]}}